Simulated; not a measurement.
{"formula": "MnIrPt6", "space_group": "C2/m", "property": "magnetic ground state among collinear orders", "method": {"name": "r²SCAN", "program": "dft", "known_error": "On metals of V to Ni other than oxides and halides in our tests, it told rightly whether a magnet has a net moment or is an antiferromagnet in 82 of 96, made strong magnets' net moments 14% too large on average, and gave moments to 13 of 22 that have no magnetic order. Its competing phases and elements may have used any of our builds. Put on one zero, their energies agreed within 0.13 meV per atom in nine of ten, but about one magnetic run in fifty ended in another state."}, "notes": ["The moments are spins alone, and a site's is that within a sphere whose radius is about 0.4 of its atom's shortest bond.", "The values with spin–orbit coupling rest on a further run, with no atom moved and the spins started along c. All the others leave it out.", "Plain r²SCAN's moments in the antiferromagnetic metals that we tested were about right where the measured ones are large, but 1 to 2 μB too high where those are about 2 μB or less. Plain r²SCAN also gives moments, small or large, to many metals that have no magnetic order."], "caution": "Some of these results are doubtful; see the notes after them.", "values": {"magnetic_order": "antiferromagnetic", "kind_of_order_is_decided_in_this_method": true, "net_moment_μB_per_formula_unit": 0.0, "site_moments_μB": {"Mn": [4.01, -4.01], "Ir": [0.29, -0.29]}, "with_spin_orbit": {"sizes_of_spin_moments_μB": {"Mn": 4.0, "Ir": 0.2}}, "without_it_on_the_same_k_points": {"sizes_of_spin_moments_μB": {"Mn": 4.0, "Ir": 0.28}}, "list_of_orders": [{"order": "the ground state's order (spins opposed in none of the Mn–Mn pairs at 3.92 Å, all at 4.80 Å and all at 7.31 Å)", "energy_meV_per_magnetic_atom": -54}, {"order": "parallel spins", "energy_meV_per_magnetic_atom": 0}, {"order": "spins opposed in none of the Mn–Mn pairs at 3.92 Å, all at 4.80 Å and none at 7.31 Å", "energy_meV_per_magnetic_atom": 5.3}, {"order": "spins opposed in half of the Mn–Mn pairs at 3.92 Å, 1/4 at 4.80 Å and 1/4 at 7.31 Å", "energy_meV_per_magnetic_atom": 17.9}, {"order": "spins opposed in all of the Mn–Mn pairs at 3.92 Å, half at 4.80 Å and half at 7.31 Å", "energy_meV_per_magnetic_atom": 36}]}, "structure": {"cell": {"a": 8.771, "b": 3.914, "c": 7.814, "beta": 116.55}, "sites": [["Mn", "2a", 0, 0, 0], ["Ir", "2c", 0, 0, 0.5], ["Pt", "4i", 0.2488, 0, 0.3739], ["Pt", "4i", 0.2484, 0, 0.8747], ["Pt", "4i", 0.4996, 0, 0.2473]], "relaxed_in": "r²SCAN", "starting_structure": "a calculated one from the Alexandria database"}, "ground_state": {"method": "r²SCAN", "program": "dft", "energy_above_hull_meV_per_atom": 80}, "notes_on_the_results": {"notes": ["By their coarse meshes of k-points, the list's energies can be several meV off.", "Spins are parallel out to 3.91 Å, and opposed in all of the Mn–Mn pairs at 4.80 Å. The spins form alternating (100) layers, 3.9 Å apart.", "This is the lowest state found from eight collinear starts. The list's distances and energies, per Mn, are from rougher runs with fewer k-points, on the structure relaxed from parallel spins. With the two compared states relaxed and with the full k-points, this state lies 50 meV per Mn below parallel spins. The list leaves out further states, from +18.2 up."]}}